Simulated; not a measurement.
{"formula": "Ca2Fe(BO3)2", "space_group": "C2/m", "property": "altermagnetism and spin splitting", "method": {"name": "r²SCAN+U (U = 2.5 eV on Fe)", "program": "dft", "known_error": "Its classing of a given order agreed with a second analysis for all 137 antiferromagnets in our tests, so it is as sure as the calculated order and structure."}, "notes": ["In the calculated order, spins are opposed in half of the Fe–Fe pairs at 5.05 Å and in all at 5.10 Å. The real crystal's pattern can be another.", "The remaining notes are on the crystal's structure and ground state.", "In our tests on oxides, the gap in r²SCAN with a U missed measured ones by 0.5 eV on average, and was about as often too wide as too narrow.", "r²SCAN+U can choose the wrong magnetic order, or give one to a crystal that really has none."], "caution": "The crystal's structure or ground state is in some doubt; see the notes after the results.", "structure": {"cell": {"a": 8.726, "b": 5.104, "c": 5.86, "beta": 116.88}, "sites": [["Ca", "4i", 0.2019, 0, 0.6833], ["Fe", "2a", 0, 0, 0], ["B", "4i", 0.4535, 0, 0.2429], ["O", "4i", 0.2797, 0, 0.1375], ["O", "8j", 0.0474, 0.2691, 0.294]], "relaxed_in": "r²SCAN+U (U = 2.5 eV on Fe)", "starting_structure": "a guess, made by putting other elements into a known structure and scaling its cell"}, "values": {"is_altermagnet": false, "largest_spin_moment_within_a_sphere_μB": 3.48}, "ground_state": {"method": "r²SCAN+U", "program": "dft", "energy_above_hull_meV_per_atom": 29, "magnetic_order": "antiferromagnetic"}, "notes_on_the_results": {"notes": ["It isn't an altermagnet, since a translation takes one spin's atoms to the other's, which makes the two spins' bands the same at every k-point. None of the orders that were searched is one.", "The remaining notes are on the crystal's structure and ground state.", "The lowest calculated mixture of competing phases rests on the fitted energy of Fe, with which that metal's compounds are usually off by 0.1 eV for each of its atoms, and seldom by over 0.3. Alloys and other metal-rich compounds of Fe are left out in r²SCAN+U, and one of them might lower the mixture."]}}